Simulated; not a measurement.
{"film": "amorphous InGaZnO₄ of low density (5.53 g/cm³)", "defect": "one added O", "series": "Added O atoms in amorphous InGaZnO₄ of low density (5.53 g/cm³), from site to site", "method": "Plane-wave PAW DFT in our DFT code, at the one k-point (¼, ¼, ¼) and at the film's own fixed lattice. r²SCAN found the structures, with the middle of a smooth cutoff at 330 eV in the searches and then at 540 eV. HSE06, DD-PBE0 and HISS are single points at those structures, at 510 eV. DD-PBE0 has 1/ε∞ = 0.292 of exact exchange, by the film's calculated ε∞, and HISS is a double range-separated hybrid. An even number of electrons was relaxed without spin, and then tested for a lower magnetic state in r²SCAN, but in the hybrids only at a peroxide's saddles with a narrow gap. \"HSE06, relaxed\" is no single point, but has each structure converged again in HSE06. At each charge DFT relaxed starting structures about the site. Where a first round of those gave a form of the wanted sort, with an even number of electrons, a learned potential proposed more. The lowest form of that sort was taken, which needn't be the lowest in the cell. Where hops were searched, it then settled, step by step, into any lower minimum that it reaches with its charge kept, either over less than 0.2 eV or, if that minimum is no hop away, by a way no higher than its lowest hop. The film wasn't annealed about it. At −2 the added O is an oxide ion like the rest, and is taken to be the one that is left over when all O are matched to the perfect film's sites by the least movement. At 0 two O are bonded, as a peroxide. The first starts lay within about 3.5 Å of the chosen O, and were followed wherever they relaxed to. The charge −1, which has one hole within 4.2 Å of the added O, was searched from their forms. A single hole counts as trapped if two atoms have at least 0.45 of its spin in r²SCAN, by Hirshfeld's moments. r²SCAN tends to spread a hole, and to distort the film too little about it. It may find none where a hybrid would, and the hybrids' single points may bind one too weakly. That, or a missed form, would make the correlation energy U too low. So a hole was also relaxed in HSE06 directly, with the metals pushed back from one O near the defect, and the spin set there. It began from r²SCAN's lowest minimum, or from the form with no hole, and r²SCAN's starts may include its result. In \"HSE06, relaxed\", levels and comparisons between sites take the lower of the two forms, unless that hole went over 4.2 Å away. Where it's over 0.1 eV the lower, those comparisons leave out the other methods' values that involve this charge, as a film's means always do. They leave out those values in every method where HSE06's hole didn't stay at the defect, and r²SCAN's lies over 0.2 eV above one that spread or went elsewhere. A formation energy has the Fermi level at the same method's conduction edge, counts O from ½O₂ at rest, and has Kumagai and Oba's correction for a charge's images. A level (q/q′) is the Fermi level at which those charges' lowest forms tie. Unless they say otherwise, levels are counted from the same method's conduction edge in the perfect cell, with its atoms at rest, so a positive one is in the band. The valence edge is that cell's highest filled level, and a level under it means that the holes would rather be in the band. Two charges' forms may lie at different places, and what is calculated from both then includes the energy of that move. The edges are from a 2×2×2 mesh through Γ. Electrons that spread over more than a quarter of the atoms are the band's, and give no value. Atoms' charges and spins, lengths and harmonic wavenumbers are r²SCAN's, the last with all but the defect's own atoms held. A free energy adds the ideal gases, those atoms' modes and an O₂'s spin states, less the chosen O's three modes for each O of the film that those atoms include or replace, and no other change in the film's vibrations or edges. To see whether the glass itself had relaxed, each of r²SCAN's forms was undone and relaxed, which can miss a gain. A form one hop away wasn't, and may include one. It's the end of a hop that was recorded, and others may end lower. In, Ga and Zn count as bonded to O, F or N within 2.65, 2.35 and 2.5 Å, and to Cl within 0.35 more. Two anions are bonded within 2.1 Å, or 2.3 with Cl. A metal's count of O leaves out an added O₂. Its bond to O is broken or made if it passes that length by 0.15 Å on both sides. Coordinates are in Å from the middle of the defect's anions, or from the O that has most of a lone hole, as are a form's distances to the chosen site and to other forms. The film's change leaves out any atom that is added or taken out, with its bonds.", "film's_making": "The film is modelled by 8 cubic, periodic and stoichiometric cells of 168 atoms, with no surface and no hydrogen of their own. A learned potential cooled each from a melt, at 10 K/ps from 1,900 to 700 K, in a swollen box that it then released, which left it less dense, with wider voids. r²SCAN relaxed the cells to zero pressure, though a cube keeps a shear stress of about 1 GPa, and aged them: it put a vacancy (neutral, and +2) or a proton at each O, or a hydride beside each metal atom, relaxed, undid that and relaxed again, and kept any form that was over 0.04 eV lower with no O–O or metal–metal bond. A wider search can still find lower ones. A sputtered or ALD film isn't made so, and its structure may differ.", "known_errors": "At 30 sites of ten such defects in three compositions, r²SCAN's search was repeated with up to twice the starts and other random shakes. Of their 55 forms, 51 kept their energy within 0.05 eV. The other four differed by 0.3 to 0.5 eV (20 to 35% of r²SCAN's mean gap), two each way, so a search can miss a lower form. In cells four times as large, relaxed again in r²SCAN at the lower cutoff and with no new search, 55 formation energies moved by 0.13 eV, and 39 levels by 0.12 (root mean squares; both about 9% of that gap). Those of charged added O, of two holes and of two trapped electrons moved by up to 0.5. At the same structures, 16 r²SCAN levels differed in VASP by 0.04 eV, and 47 formation energies by 0.08 (root mean squares; 3 and 6% of that gap). From each method's conduction edge, 27 two-electron levels of added O, and of N, F or Cl in an O's place, lay on average 0.60 eV higher in r²SCAN than in the RPA with G₀W₀'s edge, and 0.42 higher in HSE06 (20 and 14% of G₀W₀'s gap). DD-PBE0's and HISS's differed from the RPA's by 2 and 4% of it (root mean squares).", "lab_check": "No energy or level of this defect in an amorphous film was compared with a measurement, so those and their trends with composition are unchecked. We found no sound measured energy of a peroxide of In, Ga or Zn. In crystals, the enthalpies of making Li₂O₂, SrO₂ and BaO₂ from their metals' oxides and O₂ were compared with measured ones, at 298 K and with r²SCAN's harmonic modes. HSE06's were too high by 0.29 eV for each added O (a root mean square; 49% of their size), which misses our bar of 0.2 eV, DD-PBE0's by 49%, HISS's by 41% and r²SCAN's by 27%. HSE06's changes between metals were off by 17% of the measured changes, within our bar of 50%. HSE06's gap of amorphous InGaZnO₄ is 21% under measured ones, and DD-PBE0's and HISS's are 8 to 9% over.", "cell": {"atoms": "In24 Ga24 Zn24 O96", "side_Å": 13.16, "film's_density_g/cm³": 5.53}, "site": "cell 4, site 86, an O that was chosen at random, apart from its cell's others", "cell's_gap_eV": {"r²SCAN": 1.46, "HSE06": 2.6, "DD-PBE0": 3.71, "HISS": 3.5, "HSE06, relaxed": 2.68}, "calculated_static_permittivity_in_the_correction": 11.0, "charges": [{"charge": "0", "starting_structures": "45", "it_is": "a peroxide ion", "bonds": ["O–O at 1.495 Å"], "its_anions": [{"atom": "O", "its_metals_(and_how_many_O_each_has)": "Zn at 2.00 Å (4 O), Ga at 2.05 Å (5 O), In at 2.38 Å (5 O)", "Bader_charge_e": -0.74}, {"atom": "O", "its_metals_(and_how_many_O_each_has)": "Zn at 1.97 Å (4 O), Zn at 2.11 Å (5 O)", "Bader_charge_e": -0.69}], "from_the_chosen_site_Å": 3.35, "film's_change": {"furthest_move": "O by 1.51 Å", "move_over_0.5_Å": "5 O and 1 Ga", "bonds_broken": "2 In–O, 1 Ga–O and 1 Zn–O", "bonds_made": "2 Ga–O and 1 Zn–O"}, "atoms_within_3.5_Å_xyz": "O 0.04 0.59 -0.45; O -0.04 -0.59 0.45; Zn 0.75 1.72 1.05; Zn -1.73 -0.70 1.46; Ga 1.28 0.24 -2.04; Zn 1.42 -1.04 1.91; O 0.88 -1.62 -2.02; In -1.95 1.88 -0.40; O -2.99 0.47 0.64; O -0.85 2.74 1.18; O 1.59 0.74 2.59; O 2.76 0.91 -1.19; Ga 1.70 -2.66 -0.78; O 2.52 -1.98 0.67; O -2.26 1.11 -2.31", "its_own_atoms'_wavenumbers_cm⁻¹": [846, 491, 423, 357, 298, 200], "highest_filled_Kohn–Sham_level,_where_it's_over_the_valence_edge_and_lies_at_the_defect,_from_the_conduction_edge_eV": {"HSE06, relaxed": -2.5}, "formation_energy_eV": {"r²SCAN": 0.87, "HSE06": 1.0, "DD-PBE0": 0.97, "HISS": 0.9, "HSE06, relaxed": 1.0}, "to_add_for_a_free_energy_eV": {"against": "0.2 bar of O₂", "100 °C": 0.37}}, {"charge": "−1", "starting_structures": "15, of which 1 trapped their charge on other atoms and 7 spread the hole over many atoms", "its_anions": [{"atom": "O", "its_metals_(and_how_many_O_each_has)": "Ga at 1.85 Å (4 O), Zn at 1.99 Å (4 O), In at 2.17 Å (6 O), Zn at 2.22 Å (5 O)", "Bader_charge_e": -1.3}], "atoms_with_at_least_0.1_of_the_hole's_spin": [{"atom": "O", "its_metals_(and_how_many_O_each_has)": "Ga at 1.85 Å (4 O), Zn at 2.02 Å (5 O), In at 2.34 Å (5 O)", "Bader_charge_e": -1.18, "spin": 0.23, "is_the_defect's_own_atom": false}, {"atom": "O", "its_metals_(and_how_many_O_each_has)": "Ga at 1.88 Å (4 O), Zn at 1.91 Å (5 O), Zn at 1.99 Å (5 O)", "Bader_charge_e": -1.18, "spin": 0.23, "from_the_first_Å": 2.69, "is_the_defect's_own_atom": false}, {"atom": "Zn", "Bader_charge_e": 1.46, "spin": 0.16, "from_the_first_Å": 2.02, "is_the_defect's_own_atom": false}, {"atom": "O", "its_metals_(and_how_many_O_each_has)": "Ga at 1.90 Å (5 O), Zn at 1.94 Å (5 O), In at 2.01 Å (5 O)", "Bader_charge_e": -1.21, "spin": 0.15, "from_the_first_Å": 2.72, "is_the_defect's_own_atom": false}], "from_the_chosen_site_Å": 5.09, "film's_change": {"furthest_move": "Zn by 3.21 Å", "move_over_0.5_Å": "3 Zn, 2 Ga, 1 In and 6 O", "bonds_broken": "1 In–O, 1 Ga–O and 6 Zn–O", "bonds_made": "1 In–O and 3 Zn–O"}, "atoms_within_3.5_Å_xyz": "O 0.00 0.00 0.00; Ga 0.50 -0.15 1.77; Zn 0.87 1.09 -1.42; In -0.03 -1.76 -1.27; Zn -2.16 0.31 0.36; O -2.01 -1.67 -0.34; O 1.57 -0.70 -2.34; O -1.77 2.26 0.47; O 0.40 1.47 2.50; O -0.83 -1.38 2.47; O -0.58 1.94 -2.27; O 2.68 1.28 -0.85; O 0.83 -3.07 0.22; O 1.95 -1.04 2.34; Zn -0.42 2.99 1.61", "formation_energy_eV": {"r²SCAN": -0.46, "HSE06": -0.07, "DD-PBE0": -0.5, "HISS": -0.4, "HSE06, relaxed": -0.11}, "of_which_the_images'_correction_in_r²SCAN_eV": 0.15, "the_hole_as_it_relaxed_in_HSE06_directly,_with_that_method's_lengths_and_spins": {"its_anions": [{"atom": "O", "its_metals_(and_how_many_O_each_has)": "Ga at 1.85 Å (4 O), Zn at 1.99 Å (4 O), In at 2.17 Å (6 O), Zn at 2.21 Å (5 O)"}], "atoms_with_at_least_0.1_of_the_hole's_spin": [{"atom": "O", "its_metals_(and_how_many_O_each_has)": "Ga at 1.84 Å (4 O), Zn at 2.02 Å (5 O), In at 2.39 Å (5 O)", "spin": 0.35, "is_the_defect's_own_atom": false}, {"atom": "O", "its_metals_(and_how_many_O_each_has)": "Ga at 1.86 Å (4 O), Zn at 1.91 Å (5 O), Zn at 2.01 Å (5 O)", "spin": 0.28, "from_the_first_Å": 2.65, "is_the_defect's_own_atom": false}, {"atom": "Zn", "spin": 0.13, "from_the_first_Å": 2.02, "is_the_defect's_own_atom": false}, {"atom": "O", "its_metals_(and_how_many_O_each_has)": "Ga at 1.89 Å (5 O), Zn at 1.94 Å (5 O), In at 2.00 Å (5 O)", "spin": 0.11, "from_the_first_Å": 2.71, "is_the_defect's_own_atom": false}], "from_the_chosen_site_Å": 5.08, "from_the_other_charges'_forms_Å": {"0": 6.3, "−2": 0.1}, "film's_change": {"furthest_move": "Zn by 3.22 Å", "move_over_0.5_Å": "3 Zn, 2 Ga, 1 In and 8 O", "bonds_broken": "1 In–O, 1 Ga–O and 6 Zn–O", "bonds_made": "1 In–O and 3 Zn–O"}, "formation_energy_eV": {"HSE06, relaxed": -0.11}}}, {"charge": "−2", "starting_structures": "57", "it_is": "an oxide ion", "its_anions": [{"atom": "O", "its_metals_(and_how_many_O_each_has)": "Ga at 1.84 Å (4 O), Zn at 1.97 Å (4 O), In at 2.18 Å (6 O), Zn at 2.28 Å (5 O)", "Bader_charge_e": -1.31}], "from_the_chosen_site_Å": 5.04, "film's_change": {"furthest_move": "Zn by 2.97 Å", "move_over_0.5_Å": "4 Zn, 2 Ga, 5 O and 1 In", "bonds_broken": "1 In–O, 1 Ga–O and 6 Zn–O", "bonds_made": "1 In–O and 3 Zn–O"}, "atoms_within_3.5_Å_xyz": "O 0.00 0.00 0.00; Ga 0.45 -0.23 1.77; Zn 0.84 1.39 -1.10; In -0.01 -1.72 -1.34; Zn -2.24 0.29 0.29; O -2.00 -1.68 -0.40; O 0.29 1.37 2.54; O -0.86 -1.47 2.43; O 1.57 -0.76 -2.42; O -0.62 1.87 -2.29; O -2.02 2.24 0.35; O 2.73 1.28 -0.89; O 1.92 -1.10 2.30; O 0.79 -3.09 0.17; Zn -0.63 2.80 1.59; O 0.46 3.42 -0.23; Ga 3.13 -0.41 -1.45", "its_own_atoms'_wavenumbers_cm⁻¹": [615, 480, 296], "highest_filled_Kohn–Sham_level,_where_it's_over_the_valence_edge_and_lies_at_the_defect,_from_the_conduction_edge_eV": {"r²SCAN": -0.73, "HSE06": -1.88, "DD-PBE0": -2.99, "HISS": -2.76}, "formation_energy_eV": {"r²SCAN": -1.03, "HSE06": -1.27, "DD-PBE0": -2.24, "HISS": -2.16}, "of_which_the_images'_correction_in_r²SCAN_eV": 0.5, "to_add_for_a_free_energy_eV": {"against": "0.2 bar of O₂"}}], "between_the_charges'_forms_in_r²SCAN_Å": {"0 and −1": 6.3, "0 and −2": 6.3, "−1 and −2": 0.1}, "levels_from_the_conduction_edge_eV": {"(0/−2)": {"r²SCAN": -0.95, "HSE06": -1.14, "DD-PBE0": -1.61, "HISS": -1.53}, "(0/−1)": {"r²SCAN": -1.32, "HSE06": -1.08, "DD-PBE0": -1.47, "HISS": -1.3, "HSE06, relaxed": -1.1}, "(−1/−2)": {"r²SCAN": -0.57, "HSE06": -1.19, "DD-PBE0": -1.74, "HISS": -1.77}}, "those_levels_over_the_valence_edge_eV": {"(0/−2)": {"r²SCAN": 0.51, "HSE06": 1.47, "DD-PBE0": 2.11, "HISS": 1.96}, "(0/−1)": {"r²SCAN": 0.13, "HSE06": 1.53, "DD-PBE0": 2.24, "HISS": 2.2, "HSE06, relaxed": 1.57}, "(−1/−2)": {"r²SCAN": 0.89, "HSE06": 1.41, "DD-PBE0": 1.97, "HISS": 1.73}}, "correlation_energy_U,_the_second_electron's_level_less_the_first's_eV": {"r²SCAN": 0.75, "HSE06": -0.12, "DD-PBE0": -0.27, "HISS": -0.47}, "stablest_of_these_charges_at_the_conduction_edge,_before_any_hop": {"r²SCAN": "−2", "HSE06": "−2", "DD-PBE0": "−2", "HISS": "−2"}, "those_methods_agree_on_it": true, "notes": ["At charge −2, this is the form into which it settled while its hops were searched, 0.18 eV under the first search's lowest in r²SCAN.", "At charge −1, the film doesn't go back once the defect is undone, but in r²SCAN stays 0.34 eV over where it began.", "At charge −2, relaxing in HSE06 led to another structure, with a move of 0.5 Å, so that has no value.", "At charge −2, the film doesn't go back once the defect is undone, but in r²SCAN stays 0.34 eV over where it began."], "note_on_the_runs": "A run of rough relaxations has up to four, with the time of all and the steps of the longest.", "run_times": ["rough r²SCAN relaxations of a search, in our DFT code, 52 runs (168 to 169 atoms): 87 to 2,186 s each on 4 vCPUs (AMD EPYC, AMD EPYC 9755, Intel Xeon).", "relaxations with a learned potential, and not DFT, 2 runs (169 atoms): 7 to 8 s each on one shared H100.", "r²SCAN relaxation and single point, in our DFT code, 8 runs (168 to 169 atoms): 195 to 681 s each on 8 vCPUs (AMD EPYC, AMD EPYC 9755, Intel Xeon).", "single points in HSE06, DD-PBE0, HISS, with the search for lower states, in our DFT code, 4 runs (169 atoms): 39 to 139 s each on one H100.", "HSE06 relaxation and single point, in our DFT code, 6 runs (169 atoms): 22 to 68 s each on one H100.", "r²SCAN force constants by finite differences, in our DFT code, 4 runs (168 to 169 atoms): 234 to 972 s each on 8 vCPUs (AMD EPYC, AMD EPYC 9755, Intel Xeon).", "the molecule O₂ in each method, in our DFT code (2 atoms): 229 s on 8 vCPUs (AMD EPYC).", "rough r²SCAN relaxations of a search, in our DFT code (168 atoms): 70 s on 8 vCPUs (AMD EPYC).", "single points in HSE06, DD-PBE0, HISS, with the search for lower states, in our DFT code (168 atoms): 48 s on one H200.", "HSE06 relaxation and single point, in our DFT code (168 atoms): 26 s on one H200.", "single points in r²SCAN, HSE06, DD-PBE0, HISS, with the search for lower states, in our DFT code (168 atoms): 142 s on one H200.", "single points in HSE06, with the search for lower states, in our DFT code (168 atoms): 42 s on one H200."]}